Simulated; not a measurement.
{"formula": "Na6Pb3P4S16", "space_group": "R3m", "property": "surface energy and band edges", "of": {"face": "(1 0 -1 0)", "terminations": ["2 Na (out of Na2P), with 4 S (out of Na2S4) at 1.31 Å and 2 P at 2.32 Å beneath it as cut", "S, with S at 0.33 Å, 2 Na (out of Na2S4) at 0.65 Å, P (out of Na2P) at 1.99 Å and PS2 at 2.31 Å beneath it as cut"]}, "method": {"name": "r²SCAN on a slab", "program": "dft"}, "notes": ["The cut isn't flat, but goes round some atoms.", "The cut breaks 11.6 Na–S (2.81 to 3.21 Å) and 5.0 Pb–S (2.83 to 3.24 Å) bonds per nm², for the two new faces together.", "The slab's two sides differ, so its energy and stress are their means, and any pair of numbers is in the order of the terminations.", "The slab is bare and stoichiometric. A learned potential (PET-OMat) chose its cut.", "The values leave out spin–orbit coupling.", "The remaining notes are on the crystal's structure and ground state.", "The gap in r²SCAN is typically 20 to 30% too narrow, by our tests.", "With spin–orbit coupling a gap in r²SCAN is usually too narrow, so it needn't be nearer the real one than the gap without."], "caution": "Some of these results are doubtful; see the notes after them.", "values": {"mean_surface_energy_J_per_m2": null, "ionisation_energy_eV": null, "electron_affinity_eV": null}, "structure": {"cell": {"a": 19.495, "c": 6.202}, "sites": [["Na", "18c", 0.0207, 0.2365, 0], ["Pb", "9b", 0.2448, 0.7552, 0.1314], ["P", "3a", 0, 0, 0.7834], ["P", "9b", 0.1581, 0.8419, 0.4397], ["S", "3a", 0, 0, 0.4536], ["S", "9b", 0.0991, 0.9009, 0.3648], ["S", "9b", 0.169, 0.831, 0.7642], ["S", "9b", 0.2755, 0.7245, 0.5563], ["S", "18c", 0.0973, 0.3661, 0.3007]], "relaxed_in": "r²SCAN", "starting_structure": "a measured one from the Crystallography Open Database", "slab": {"atoms": 87, "thickness_A": 16.9, "surface_cell": {"a": 6.2, "b": 19.5, "gamma": 90.0}}}, "ground_state": {"method": "r²SCAN", "program": "dft", "energy_above_hull_meV_per_atom": 0, "magnetic_order": "none"}, "notes_on_the_results": {"notes": ["As cut, the slab has an electric field inside, from a polar cut or from charge that passes between its sides, and it wasn't relaxed. Another termination of this face needn't have one. Such a field tilts a slab's levels, and makes its energy depend on its thickness. So its figures are unreliable, and none is given as a value."], "on_the_method": {"known_error": "None applies, since it gives no value."}}, "run_times": {"this_property": ["The learned potential PET-OMat, first guess at the structure, which DFT may not use (29 atoms): 10 s on 4 vCPUs (AMD EPYC).", "The learned potential PET-OMat, screening and relaxations of candidate slabs, 6 runs (at most 128 atoms): from 92 s (1 face) to 9.7 min (12 faces) on 16 vCPUs, summing to 25 min.", "r²SCAN single point, 25 runs: from 18 s (58 atoms, 12 k-points) to 13 min (174 atoms, 25 k-points, cell with vacuum) on 16 vCPUs (AMD EPYC), summing to 66 min.", "r²SCAN single point, 5 runs (29 atoms): from 27 s (20 k-points) to 59 s (40 k-points) on 4 vCPUs (AMD EPYC), summing to 3.1 min.", "r²SCAN relaxation in a fixed cell (87 atoms, 4 k-points, cell with vacuum, 14 steps): 3.1 min on 16 vCPUs (AMD EPYC).", "r²SCAN single point with band energies (29 atoms, 16 k-points, bands at 1 k-point): 18 s on 4 vCPUs (AMD EPYC).", "HSE06 single point with band energies (29 atoms, 16 k-points, bands at 1 k-point): 49 s on 32 vCPUs (AMD EPYC).", "Together these used 26 vCPU-hours.", "These runs were for 10 cuts of its faces together."]}}